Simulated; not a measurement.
{"formula": "Ca2YNpO6", "space_group": "R3", "property": "band gap", "method": {"name": "HSE06, without phonons or spin–orbit coupling", "program": "dft", "known_error": "We have no test on such magnets, and in our tests on four magnetic dioxides of actinides HSE06 missed the measured gap by 0.3 eV on average."}, "notes": ["The least direct gap is taken within one spin.", "Spin–orbit coupling, which is left out, splits a partly filled f shell, and may change this gap markedly.", "Coordinates of k are in the reciprocal axes of the conventional cell.", "The remaining notes are on the crystal's structure and ground state.", "A partly filled 5f shell has several states in r²SCAN, and a calculation can end in one that is up to 0.1 eV per atom above the lowest, with another gap and another ranking of the magnetic orders.", "The ground state's moments on neptunium are the spins alone, without the orbital moments that spin–orbit coupling brings. The real moments on neptunium, and their order, may be quite different, or they may vanish.", "r²SCAN puts the filled 5f levels of neptunium too high and the empty ones too low, so the real gap may be much wider than r²SCAN's, as it was by 1.5 to 2 eV in our tests of three dioxides.", "r²SCAN can choose the wrong magnetic order, or give one to a crystal that really has none."], "caution": "The crystal's structure or ground state is in some doubt; see the notes after the results.", "values": {"band_gap_eV": 3.16, "gap_type": "indirect, but nearly direct", "valence_top_at": "zone-boundary point k = (0.5, 0, 0.5)", "conduction_bottom_at": "zone-boundary point k = (0, 0, 1.5)", "least_direct_gap_eV": 3.17, "least_direct_gap_at": "zone-boundary point k = (0.5, 0, 0.5)", "band_gap_with_spin_orbit_eV": null}, "structure": {"cell": {"a": 5.818, "c": 14.92}, "sites": [["Ca", "3a", 0, 0, 0], ["Ca", "3a", 0, 0, 0.4962], ["Y", "3a", 0, 0, 0.2189], ["Np", "3a", 0, 0, 0.7142], ["O", "9b", 0.0566, 0.3472, 0.7837], ["O", "9b", 0.0639, 0.6965, 0.2881]], "relaxed_in": "r²SCAN", "starting_structure": "a calculated one from the Alexandria database"}, "ground_state": {"method": "r²SCAN", "program": "dft", "energy_above_hull_meV_per_atom": 50, "band_gap_eV": 1.14, "band_gap_with_spin_orbit_eV": 0.95, "magnetic_order": "ferromagnetic", "kind_of_order_is_decided_in_this_method": false}, "notes_on_the_results": {"notes": ["Both edges belong to the majority spin.", "HSE06 with spin–orbit coupling isn't set up here for magnets. The change that the coupling makes in r²SCAN would leave a gap of 2.98 eV, but what it does to this partly filled shell there needn't hold in HSE06.", "The remaining notes are on the crystal's structure and ground state.", "The magnetic order is undecided, since the lowest states are too close to rank with confidence.", "A distortion to a lower symmetry strains the crystal by up to 0.4% and shifts atoms by up to 0.02 Å, which is averaged out in the structure that is given."]}, "run_times": {"this_property": ["HSE06 single point with band energies, 2 runs (10 atoms, 60 k-points, bands at 10 k-points, spin-polarised): 11 to 31 min each on 16 vCPUs (Intel Xeon).", "PBEsol+U single point, 2 runs (10 atoms, 3×3×3 k-mesh, spin-polarised): 23 s to 1.9 min each on 4 vCPUs (Intel Xeon).", "PBEsol+U search for the lowest filling of the orbitals (10 atoms, 3×3×3 k-mesh, spin-polarised, light settings): 2.9 min on 4 vCPUs (Intel Xeon).", "Together these used 12 vCPU-hours."]}}